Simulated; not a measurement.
{"formula": "Mg4Zn3Ga4", "space_group": "P2/m", "property": "Bader charges", "method": {"name": "r²SCAN, with Bader's analysis of the density", "program": "our DFT code", "known_error": "In our tests on over 100 crystals, our DFT code's and VASP's mean charges of an element differed by 0.01 e in the median, and by about 0.3 e at most, in perchlorates, where our DFT code's match a calculation with all the electrons."}, "notes": ["Sites are numbered by element in the order of the structure's list, and are given only where an element's atoms differ by 0.05 e or more.", "A Bader charge is not an oxidation state: in a salt it's usually smaller, and in an alloy it also counts how the atoms share the space.", "Our own script averages the atoms' charges, and gives any maximum of the density on a bond between two like atoms of a non-metal or metalloid to those atoms.", "Electrons between the atoms, as in an electride, count as an atom's unless the density has a maximum there."], "structure": {"cell": {"a": 4.269, "b": 3.263, "c": 14.185, "beta": 98.45}, "sites": [["Mg", "2m", 0.1805, 0, 0.3611], ["Mg", "2m", 0.4465, 0, 0.8943], ["Zn", "1b", 0, 0.5, 0], ["Zn", "2n", 0.3622, 0.5, 0.7239], ["Ga", "2n", 0.092, 0.5, 0.1828], ["Ga", "2n", 0.2733, 0.5, 0.5472]], "relaxed_in": "r²SCAN", "starting_structure": "a calculated one from the Alexandria database"}, "values": {"mean_charges_e": {"Mg": 1.53, "Zn": -0.78, "Ga": -0.91}, "charges_of_unlike_sites_e": {"Mg1": 1.58, "Mg2": 1.49, "Zn1": -0.91, "Zn2": -0.71, "Ga1": -1.01, "Ga2": -0.8}, "mean_basin_volumes_Å3": {"Mg": 6.9, "Zn": 22.8, "Ga": 24.4}, "electrons_outside_the_atoms_per_formula_unit": 0.17}, "ground_state": {"method": "r²SCAN", "program": "our DFT code", "energy_above_hull_meV_per_atom": 69, "magnetic_order": "none"}, "notes_on_the_results": {"notes": ["The density has maxima away from the nuclei, whose 0.17 electrons per formula unit belong to no atom.", "The remaining notes are on the crystal's structure and ground state.", "The crystal's structure is within 0.1 Å of space group Cmmm.", "The crystal's relaxation began in space group P-1 with 11 atoms in the primitive cell, and ended within 0.03 Å of the higher symmetry of space group P2/m."]}, "run_times": {"this_property": ["Our DFT code, r²SCAN single point with Bader charges (11 atoms, 480 k-points): 28 s on 16 vCPUs (AMD EPYC)."]}}